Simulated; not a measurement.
{"formula": "Bi2WO6", "space_group": "C2/m", "property": "point defect", "of": {"defect": "Bi vacancy", "site_is_one_of": [["Bi", "4i", 0.167, 0, 0.07], ["Bi", "4i", 0.1798, 0, 0.6034]]}, "method": {"name": "r²SCAN supercell at one k-point, searched from several starting structures in PBEsol, corrected for its size, and set against HSE06's band edges", "program": "VASP 6.6.1, with our DFT code for the band edges and the permittivity, and pydefect 0.10.1 for the correction", "known_error": "This sort of defect wasn't checked systematically, but donors' levels deeper than 0.1 eV were 0.4 eV from measured ones on average, and anion vacancies' 0.6 eV; formation energies were 0.5 eV off for Schottky and Frenkel pairs, nearly all in halides, and a like calculation of neutral oxygen vacancies was 0.8 eV off."}, "notes": ["Charges from +3 to −3 were calculated, in a supercell of 72 atoms whose images lie 9.9 Å apart. There, at one mean-value k-point, away from Γ, VASP relaxed 58 defect structures with PBEsol, and then, with r²SCAN, the best at each charge that the defect held. A relaxation stops, often at its first step in the second functional, once it is predicted to gain under 4 meV more in the first or 8 meV in the second, and that gain is counted. One that runs out of steps may have up to 50 meV left. The size correction (after Kumagai and Oba) uses a static permittivity taken as 36 to over 200 by axis. In our DFT code's perturbation theory with r²SCAN a polar vibration is imaginary, at 160i cm⁻¹, so the crystal has no static permittivity of its own, and that vibration is taken as real and very soft.", "The band edges are HSE06's, by our DFT code, 3.2 eV apart. Aligned by the mean electrostatic potential, HSE06's valence-band top lies 0.54 eV below r²SCAN's, and its conduction-band bottom 0.33 eV above r²SCAN's, whose gap is 2.31 eV with the supercell's settings. These values leave out spin–orbit coupling, which narrows the ground state's gap by 0.10 eV. Unless it is said below, a deep level stays put while those edges move, so its depth changes by that edge's shift.", "Each charge's spin was chosen at a k-point that splits degenerate levels, and in PBEsol unless another came close there, so a higher one may be the true one. Only the nearest neighbours are listed, so longer bonds may be left out.", "The remaining notes are on the crystal's structure and ground state.", "A real form can lie above another if it is made at high pressure or temperature. DFT can also misrank two forms, as r²SCAN puts rutile above anatase, and hcp Co above bcc.", "With spin–orbit coupling a gap in r²SCAN is usually too narrow, so it needn't be nearer the real one than the gap without."], "caution": "Some of these results are doubtful; see the notes after them.", "structure": {"cell": {"a": 16.205, "b": 3.809, "c": 8.247, "beta": 102.09}, "sites": [["Bi", "4i", 0.167, 0, 0.07], ["Bi", "4i", 0.1798, 0, 0.6034], ["W", "4i", 0.4967, 0, 0.2961], ["O", "4i", 0.0062, 0, 0.6851], ["O", "4i", 0.2318, 0, 0.3647], ["O", "4i", 0.2526, 0, 0.8819], ["O", "4i", 0.3917, 0, 0.1615], ["O", "4i", 0.4219, 0, 0.4898], ["O", "4i", 0.4289, 0, 0.8329]], "relaxed_in": "r²SCAN", "starting_structure": "a calculated one from the Materials Project"}, "values": {"stable_charges": null, "transition_levels": null, "formation_energy_with_fermi_level_at_valence_band_top_eV": null, "formation_energy_with_fermi_level_in_mid_gap_eV": null}, "ground_state": {"method": "r²SCAN", "program": "our DFT code", "energy_above_hull_meV_per_atom": 22, "magnetic_order": "none"}, "notes_on_the_results": {"notes": ["By its imaginary polar vibration the perfect crystal would distort at 0 K, and these numbers are for the undistorted form.", "In our DFT code's perturbation theory with r²SCAN a polar vibration at Γ is imaginary, at 160i cm⁻¹, so the crystal would distort, unless zero-point motion or heat holds it. The numbers below are for its undistorted form, and may include some of that distortion's gain. Any correction for the cell's size uses a stand-in for its permittivity. So they are printed only as calculated, and, whatever is said below, none counts as a value.", "The defect's levels aren't settled, since at a charge of +3, +2, +1, 0, −1 and −2 the whole cell rearranged. Started from the same rearrangement, the perfect supercell falls by 0.69 eV in PBEsol, so at the search's rough settings the crystal itself isn't stable.", "The study goes on without counting those runs of the defect, so none of the numbers below is settled. That leaves no calculated state at a charge of −2, though one there may be stable. It may lie far lower, so any formation energy below may be far too high, and any charge beyond those that were calculated is a guess. Started from the distortion around one of the defect's states, the perfect supercell falls by 0.69 eV in PBEsol, and each state's energy may hold a gain of that kind. As the Fermi level rises through the gap, the defect's charge goes from +2 to +1, then −3. (+2/+1) lies 0.18 eV above the valence-band top and 3.00 eV below the conduction-band bottom. (+1/−3) isn't settled: at a charge of −2, a state that holds its hole may be missing. Whatever that state's energy, the charges −1 and −3 cross 0.39 eV above the valence-band top and 2.80 eV below the conduction-band bottom. The charge of +1 may not be stable at all, since the state at a charge of −2 may lie lower. At a charge of +2 the hole has a wide orbital made of the band's own states, so that hole's energy is counted from the valence-band top, and moves with it from r²SCAN to HSE06. But one of the defect's orbitals is on the border between those that move with their band edge and those that don't, which leaves its level (+2/+1) unsettled.", "At a charge of −3, its 8 nearest O (at first 2.29 to 2.72 Å away) move by up to 0.4 Å outwards. At a charge of +1, with two unpaired electrons and 97% of the atoms' spin on two O, one O atom nearby moves 2.0 Å towards the site, and then has 1 O at 1.23 Å, while one other O atom moves 1.6 Å towards the site. At a charge of +2, with one unpaired electron and 64% of the atoms' spin on two O, one O atom nearby moves 2.0 Å towards the site, and then has 1 O at 1.23 Å, while one other O atom moves 1.5 Å towards the site.", "Formation energy, not settled: 1.53 eV with the Fermi level in mid-gap (3.48 eV at the valence-band top and −3.25 eV at the conduction-band bottom), under the conditions of growth that favour the defect most, with a chemical potential, counted from the element at 0 K, of −1.80 eV for Bi, in equilibrium with O₂ gas at 1000 K and 1 bar and solid Bi₂W₂O₉ from the Materials Project. Under the conditions that favour it least, it costs 1.80 eV more. Where the energy is below zero, the defect would form until it had moved the Fermi level.", "At a charge of +1 the defect can capture an electron from the conduction-band bottom, which frees 2.24 eV. Its luminescence isn't settled, since its levels aren't, so these numbers are only for information. The atoms then rearrange, by 25.1 amu^½ Å in mass-weighted distance, and give 2.24 eV to phonons, which is more than that, so it gives off no light. Of that relaxation, 0.20 eV is the correction for the cell's size, mostly for the ions' polarisation beyond it. The motion and its forces are only those within the cell. An atom moves by 1.5 Å or more, so that distance is too long if a like site lies nearer. By the forces that set off that motion, the phonons' mean energy is 21 meV, and so the Huang–Rhys factor is 107. The two states' parabolas cross 0.00 eV up, which is the classical barrier to capture without light. Any error in HSE06's gap passes into these energies. This capture is at the level (+1/0), 0.95 eV above the valence-band top and 2.24 eV below the conduction-band bottom. That isn't among the levels above, since the state at a charge of 0 misses being stable by 0.29 eV where it comes nearest. In that state, with one unpaired electron and 74% of the atoms' spin on two O, one O atom nearby moves 1.6 Å, and then has 1 O at 1.34 Å.", "At a charge of +3, +2, +1, 0, −1 and −2 at least one starting structure didn't settle, or rearranged the whole cell, and is left out. It didn't settle on every site, so a lower one may have been missed. At a charge of −1 or above, the vacancy's holes can bond the anions around it in many ways. So further starting structures brought those anions together, or moved one towards the empty site. The most promising new structures, if any, were also relaxed in r²SCAN, and count where it finds them clearly lower. A still lower one isn't ruled out. That near the valence-band top, and at so high a charge, (+2/+1) may not lie in the gap at all, given the error of the correction for the cell's size. Not every starting structure settled in the search for a distortion that traps a hole at a charge of −3, so a lower state at a charge of −2 may have been missed.", "These further numbers aren't settled. States at a charge of +3, +2, +1, 0, −1 and −2 aren't counted, since the whole cell rearranged. If they are counted, then by r²SCAN's own states, at +3, +2, +1, 0, −1, −2 and −3, (+2/−1) lies 0.72 eV above the valence-band top, the metastable (−2/−3) lies 0.84 eV above the valence-band top, (−1/−3) lies 0.91 eV above the valence-band top, the uncounted state at a charge of +3 misses being stable by 0.32 eV, the uncounted state at a charge of +1 misses being stable by 0.20 eV, the uncounted state at a charge of 0 misses being stable by 0.56 eV and the uncounted state at a charge of −2 misses being stable by 0.07 eV. A rearranged cell's energy may include the 0.69 eV that the perfect supercell gains too.", "The remaining notes are on the crystal's structure and ground state.", "The crystal lies 22 meV per atom above another structure of this formula, a measured one (COD 2108252) in space group Pca2_1.", "Without spin–orbit coupling, a wide gap in r²SCAN of an oxide of Bi is typically within about 10% of the measured edge of absorption."]}, "run_times": {"this_property": ["Our DFT code, r²SCAN single point (18 atoms, 36 k-points): 13 s on 4 vCPUs (AMD EPYC).", "Our DFT code, HSE06 single point with band energies (18 atoms, 36 k-points, bands at 2 k-points): 89 s on 16 vCPUs (AMD EPYC).", "Our DFT code, r²SCAN single point with band energies (18 atoms, 80 k-points, bands at 4 k-points): 21 s on 4 vCPUs (AMD EPYC).", "Our DFT code, r²SCAN DFPT Γ-point phonons, permittivity and Born charges with their ground state (18 atoms, 80 k-points, further k-points of its own for the field's response): 75 s on 16 vCPUs (AMD EPYC).", "pydefect, finite-size charge corrections, 75 runs: 2 to 9 s each on 4 vCPUs, summing to 3.4 min.", "Its runs, timed or not, include those on the perfect crystal, and any on an element, but not those behind its hull of competing phases."]}}